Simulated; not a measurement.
{"formula": "HfMnPd14", "space_group": "P4/mmm", "property": "relaxed structure and formation energy", "method": {"name": "r²SCAN", "program": "dft", "known_error": "On magnetic metals in our tests, it missed measured formation enthalpies by 0.08 eV per atom and volumes by 2% on average. Its competing phases and elements may have used any of our builds. Put on one zero, their energies agreed within 0.13 meV per atom in nine of ten, but about one magnetic run in fifty ended in another state."}, "notes": ["A learned potential took the relaxation's first steps, and DFT finished it. No distortion of lower symmetry was looked for, except any that an order of spins or orbitals brings, so the crystal may be unstable against one.", "The values with spin–orbit coupling rest on a further run, with no atom moved and the spins started along c. All the others leave it out.", "The hull is built from a list of measured and predicted phases of these elements, in the same method. Most of those were relaxed by a learned potential and then loosely by DFT, which in a few left the potential's cell as it was.", "In our tests the cohesive energies of 22 transition metals missed by 0.4 eV per atom on average, and a compound carries its elements' errors in proportion.", "The states at the Fermi level are averaged over about 0.1 eV.", "A label such as Pd1 counts that element's sites, in the structure's order.", "The formation energy is relative to hcp Hf, antiferromagnetic δ-Mn (lower in r²SCAN than its usual form) and fcc Pd (ferromagnetic in r²SCAN, unlike the real metal; the moments lower that metal by about 10 meV per Pd atom).", "Our list of phases has no other structure of this formula, so none was compared.", "r²SCAN can give a metal moments that are too large, or that the real one lacks, and can choose the wrong order."], "caution": "Some of these results are doubtful; see the notes after them.", "structure": {"cell": {"a": 5.56, "c": 7.849}, "sites": [["Hf", "1a", 0, 0, 0], ["Mn", "1c", 0.5, 0.5, 0], ["Pd", "1b", 0, 0, 0.5], ["Pd", "1d", 0.5, 0.5, 0.5], ["Pd", "2e", 0, 0.5, 0.5], ["Pd", "2f", 0, 0.5, 0], ["Pd", "8r", 0.25, 0.25, 0.2473]], "relaxed_in": "r²SCAN", "before_relaxation": {"source": "a calculated one from the Alexandria database", "space_group": "P4/mmm", "cell": {"a": 5.622, "c": 7.872}, "sites": [["Hf", "1a", 0, 0, 0], ["Mn", "1c", 0.5, 0.5, 0], ["Pd", "1b", 0, 0, 0.5], ["Pd", "1d", 0.5, 0.5, 0.5], ["Pd", "2e", 0, 0.5, 0.5], ["Pd", "2f", 0, 0.5, 0], ["Pd", "8r", 0.2505, 0.2505, 0.2466]]}}, "values": {"formation_energy_eV_per_atom": -0.331, "energy_above_hull_meV_per_atom": 22, "cohesive_energy_eV_per_atom": 4.52, "band_gap_eV": 0.0, "states_at_fermi_level_per_eV_per_atom": 0.86, "unenhanced_sommerfeld_coefficient_mJ_per_K2_per_mol_of_atoms": 2.02, "density_g_per_cm3": 11.79, "volume_Å3_per_atom": 15.16, "magnetic_order": "ferromagnetic", "kind_of_order_is_decided_in_this_method": false, "net_moment_μB_per_formula_unit": 5.68, "formation_energy_with_spin_orbit_eV_per_atom": -0.33, "band_gap_with_spin_orbit_eV": 0.0, "states_at_fermi_level_with_spin_orbit_per_eV_per_atom": 0.86, "dimensions_of_bonding": 3, "is_polar": false, "nearest_neighbours_Å": {"Hf–Pd": 2.76, "Mn–Pd": 2.76, "Pd–Pd": 2.76}, "neighbours": {"Hf": "12 Pd (8 at 2.76 and 4 at 2.78 Å) [cuboctahedron]", "Mn": "12 Pd (8 at 2.76 and 4 at 2.78 Å) [cuboctahedron]", "Pd1, Pd2 and Pd3": "12 Pd at 2.78 to 2.79 Å [cuboctahedron]", "Pd4": "8 Pd at 2.76 Å, 2 Hf at 2.78 Å and 2 Mn at 2.78 Å [cuboctahedron]", "Pd5": "1 Mn at 2.76 Å, 10 Pd (2 at 2.76, 4 at 2.78 and 4 at 2.79 Å) and 1 Hf at 2.76 Å [cuboctahedron]"}, "shortest_distances_of_other_pairs_Å": {"Hf–Mn": 3.93}, "lowest_mixture_of_other_formulas": [{"formula": "HfPd8", "space_group": "I4/mmm", "share_of_atoms": 0.562, "formation_energy_eV_per_atom": -0.453, "structure_is_from": "Alexandria"}, {"formula": "MnPd7", "space_group": "Fm-3m", "share_of_atoms": 0.25, "formation_energy_eV_per_atom": -0.198, "structure_is_from": "OQMD"}, {"formula": "MnPd5", "space_group": "Cmmm", "share_of_atoms": 0.188, "formation_energy_eV_per_atom": -0.261, "structure_is_by_analogy": true}], "energy_above_that_mixture_meV_per_atom": 22}, "notes_on_the_results": {"notes": ["The magnetic order is undecided, since the lowest states are too close to rank with confidence."]}, "run_times": {"relaxation_and_ground_state": ["The learned potential PET-OMat, first guess at the structure, which DFT may not use (16 atoms): 8 s on 4 vCPUs (Intel Xeon).", "r²SCAN single point, 2 runs (16 atoms, spin-polarised): 18 s (36 k-points) and 39 s (192 k-points, light settings) on 4 vCPUs (Intel Xeon).", "r²SCAN single point, 13 runs (spin-polarised): from 7 s (16 atoms, 200 k-points, light settings) to 10 min (64 atoms, 216 k-points) on 16 vCPUs, summing to 23 min.", "r²SCAN relaxation, 3 runs (spin-polarised): from 27 s (16 atoms, 150 k-points, 5 steps) to 13 min (64 atoms, 216 k-points, 4 steps) on 16 vCPUs (Intel Xeon), summing to 17 min.", "r²SCAN single point with band energies (16 atoms, 864 k-points, bands at 100 k-points, spin-polarised): 97 s on 16 vCPUs (Intel Xeon).", "r²SCAN single point with density of states (16 atoms, 72 k-points, 576-point k-mesh for the density of states, spin-polarised): 28 s on 16 vCPUs (Intel Xeon).", "r²SCAN+SOC single point with density of states (16 atoms, 72 k-points, 576-point k-mesh for the density of states): 45 s on 16 vCPUs (AMD EPYC).", "Together these used 11 vCPU-hours."]}}